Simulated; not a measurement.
{"formula": "CuAsBrCl6", "space_group": "P1", "property": "refractive index and optical absorption", "method": {"name": "r²SCAN+rVV10 by independent particles, moved to HSE06's gap, without excitons, local fields, phonons or spin–orbit coupling", "program": "dft", "known_error": "We have no test on magnets, and in our tests on 54 other crystals with direct gaps over 1.2 eV, it missed the refractive index measured below the gap by 3% on average."}, "notes": ["The onsets share the error of HSE06's gap. In our tests on 44 magnetic insulators of 3d metals, HSE06 missed the measured gap, mostly an edge of absorption, by 0.7 eV on average, and was usually too wide.", "The remaining notes are on the crystal's structure and ground state.", "Without a U, the gap in r²SCAN+rVV10 of a compound with moments on an open d shell can be several times too narrow.", "r²SCAN+rVV10 can choose the wrong magnetic order, or give one to a crystal that really has none."], "caution": "Some of these results are doubtful; see the notes after them.", "values": {"refractive_index_at_long_wavelengths": 2.02, "electronic_permittivity": 4.08, "refractive_index_at_589_nm": 2.23, "refractive_index_at_589_nm_by_polarisation": {"at 34° from b": 2.0, "at 35° from a": 2.09, "at 22° from c": 2.57}, "birefringence_at_long_wavelengths": 0.449, "birefringence_at_589_nm": 0.573, "abbe_number": null, "onset_of_direct_absorption_at_1_per_μm_eV": 2.32, "onset_above_band_gap_eV": 0.11, "onset_of_direct_absorption_at_10_per_μm_eV": 2.36, "direct_absorption_at_589_nm_per_μm": 0, "efficiency_of_an_ideal_solar_cell_0.5_μm_thick_by_direct_absorption_percent": 14.8}, "structure": {"cell": {"a": 6.795, "b": 6.886, "c": 7.235, "alpha": 105.11, "beta": 105.24, "gamma": 119.65}, "sites": [["Cu", "1a", 0, 0, 0], ["As", "1a", 0.644, 0.4068, 0.0331], ["Br", "1a", 0.8503, 0.1151, 0.4891], ["Cl", "1a", 0.0826, 0.8203, 0.2013], ["Cl", "1a", 0.214, -0.0402, 0.8245], ["Cl", "1a", 0.4638, 0.5738, 0.9227], ["Cl", "1a", 0.6191, 0.4627, 0.3327], ["Cl", "1a", 0.7122, -0.0218, 0.7271], ["Cl", "1a", 0.9952, 0.2717, 0.252]], "relaxed_in": "r²SCAN+rVV10", "starting_structure": "a calculated one from the Alexandria database"}, "ground_state": {"method": "r²SCAN+rVV10", "program": "dft", "energy_above_hull_meV_per_atom": 80, "magnetic_order": "antiferromagnetic"}, "notes_on_the_results": {"notes": ["Every transition is moved up by 1.37 eV, which makes the least direct gap 2.32 eV, as in HSE06. The band gap in HSE06 is 2.21 eV, and without phonons nothing is absorbed between the two.", "The transition across r²SCAN+rVV10's least direct gap is weak: its Kane energy 2|p|²/m is 0.06 eV, as a mean over polarisations. No transition at that point up to 3.0 eV higher has a mean Kane energy of 1 eV. But absorption is strong just above that gap, so the transition across the least direct gap doesn't describe the edge.", "The polarisations' onsets lie close together: their spread, from where one reaches 1 per μm to where all do, is 0.01 eV.", "Up to 9 eV, the mean ε₂, smoothed by 0.1 eV, has peaks of 2.7 at 2.7 eV and 6.0 at 5.7 eV.", "The mean index rises by 0.4509 from 656 to 486 nm, for an Abbe number of 2.7, which doesn't count, since the crystal absorbs at or near those wavelengths.", "Sunlight (AM1.5G) offers 10.4 mA/cm² above the band gap of 2.21 eV, of which a film 500 nm thick on a mirror, with no reflection at its front, absorbs 8.4 by direct transitions. With only the radiative loss of a perfect absorber with that gap, a film's efficiency would be 14.8%. That is as uncertain as the absorption near the edge.", "The shift exceeds the gap that it corrects, so the strength of the absorption near the edge is uncertain. Where that absorption is strong, the index is uncertain too, even at long wavelengths. In a magnet one shift for all transitions is crude, and those within an ion's own shell, which colour many such crystals, are missing. Local fields would lower the index and the absorption most for light polarised perpendicular to its layers. In our tests on four layered semiconductors, that index less the one within the layers was 0.2 to 0.6 too high, so a large birefringence may be half the real one, and a small one many times too small or of the wrong sign.", "The remaining notes are on the crystal's structure and ground state.", "The crystal's relaxation moved far from the starting structure."]}, "run_times": {"this_property": ["HSE06 single point with band energies (18 atoms, 16 k-points, bands at 5 k-points, spin-polarised): 78 s on 32 vCPUs (Intel Xeon).", "r²SCAN+rVV10 single point with independent-particle optics (18 atoms, 90 k-points, 173 bands, k·p interpolation between the k-points, spin-polarised): 4.7 min on 16 vCPUs (Intel Xeon).", "r²SCAN+rVV10 single point with independent-particle optics (18 atoms, 90 k-points, 1 k-point for the optics, 28 empty bands, spin-polarised): 2.1 min on 16 vCPUs (Intel Xeon).", "Together these used 2.5 vCPU-hours."]}}